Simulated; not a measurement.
{"series": "Core levels after a step on several surfaces: MoO₂Cl₂ dissociates at its bond to O", "what_changes": "the surface", "about": "These values are gathered from the members' own records, and the series may have further members that aren't given here. A pair of members is compared in the methods that have both. The methods disagree on it if two put it in opposite orders, each by more than any stated margin, and it's otherwise too close to tell if one is within that margin. Signs are counted likewise. A percentage is null where the mean size is within the margin. Agreement between methods doesn't show that they're right.", "quantities": [{"quantity": "Mo 3d5/2 binding energy from the Fermi level, in eV", "methods_and_checks": ["Plane-wave PAW DFT in VASP 6.6.1, as the difference of total energies with and without a core hole, corrected on a surface for the hole's periodic images. Each functional takes the same structure, which r²SCAN+rVV10 in our DFT code relaxed, mostly from a learned potential's proposal. Each element's binding energies are tied to one measured line, so the functionals' agreement on their size shows little, and it's their changes between members that test them. The runs have a frozen core, and on our test molecules r²SCAN's 2p shifts of Al, Si, P and S were on average 6 to 7% larger than all-electron PySCF's, by up to 0.6 eV, and some metals' were off by as large a share or more. A small shift whose initial- and final-state parts nearly cancel can be off by a larger one. A member with unlike atoms of an element gives the sort that its note names. Unless the quantity names an element, that atom can be of another element from one member to the next, as the one that binds comes first. Outside metals each face has its own zero, its vacuum level, so a change of binding energy between faces includes that of their potentials, and spectra wouldn't show it as it stands. Members can differ in their site and coverage, and their own records have the known errors."], "members": [{"member": "bare Al(111)", "note": "3d5/2 of Mo in Cl2MoO, bonded to O and 2 Cl, and to 3 Al of the surface; its own record has a doubt; its sort is unchecked against measurements", "r²SCAN": 228.37, "RPBE": 228.22, "PBEsol": 228.18}, {"member": "bare Co(0001)", "note": "3d5/2 of Mo in Cl2MoO, bonded to O and 2 Cl, and to 2 Co of the surface; its own record has a doubt; its sort is unchecked against measurements", "r²SCAN": 228.88, "RPBE": 228.85, "PBEsol": 228.88}, {"member": "bare Cu(111)", "note": "3d5/2 of Mo in Cl2MoO, bonded to O and 2 Cl, and to 4 Cu of the surface; its own record has a doubt; its sort is unchecked against measurements", "r²SCAN": 228.93, "RPBE": 228.83, "PBEsol": 228.85}, {"member": "bare Ir(111)", "note": "3d5/2 of Mo in Cl2MoO, bonded to O and 2 Cl, and to 2 Ir of the surface; its sort is unchecked against measurements", "r²SCAN": 229.36, "RPBE": 229.2, "PBEsol": 229.19}, {"member": "bare Pt(111)", "note": "3d5/2 of Mo in Cl2MoO, bonded to O and 2 Cl, and to 3 Pt of the surface; its own record has a doubt; its sort is unchecked against measurements", "r²SCAN": 229.57, "RPBE": 229.4, "PBEsol": 229.39}, {"member": "bare Ru(0001)", "note": "3d5/2 of Mo in Cl2MoO, bonded to O and 2 Cl, and to 2 Ru of the surface; its own record has a doubt; its sort is unchecked against measurements", "r²SCAN": 229.02, "RPBE": 228.89, "PBEsol": 228.88}, {"member": "bare W(110)", "note": "3d5/2 of Mo in Cl2MoO, bonded to O and 2 Cl, and to 2 W of the surface; its sort is unchecked against measurements", "r²SCAN": 228.0, "RPBE": 227.92, "PBEsol": 227.92}], "agreement": {"margin": 0.1, "all methods": {"on_each_member's_sign": {"agree": 7, "disagree": 0}, "on_each_pair's_order": {"agree": 18, "disagree": 0, "too_close_to_tell": 3}}, "RPBE against r²SCAN": {"on_each_member's_sign": {"agree": 7, "disagree": 0}, "on_each_pair's_order": {"agree": 18, "disagree": 0, "too_close_to_tell": 3}, "mean_difference": -0.117, "mean_absolute_difference_as_percent_of_the_mean_size": 0.1, "mean_absolute_difference_in_changes_between_members_as_percent_of_their_mean_size": 9.2}, "PBEsol against r²SCAN": {"on_each_member's_sign": {"agree": 7, "disagree": 0}, "on_each_pair's_order": {"agree": 18, "disagree": 0, "too_close_to_tell": 3}, "mean_difference": -0.12, "mean_absolute_difference_as_percent_of_the_mean_size": 0.1, "mean_absolute_difference_in_changes_between_members_as_percent_of_their_mean_size": 12.6}}}, {"quantity": "Cl 2p3/2 binding energy from the Fermi level, in eV", "methods_and_checks": ["Plane-wave PAW DFT in VASP 6.6.1, as the difference of total energies with and without a core hole, corrected on a surface for the hole's periodic images. Each functional takes the same structure, which r²SCAN+rVV10 in our DFT code relaxed, mostly from a learned potential's proposal. Each element's binding energies are tied to one measured line, so the functionals' agreement on their size shows little, and it's their changes between members that test them. The runs have a frozen core, and on our test molecules r²SCAN's 2p shifts of Al, Si, P and S were on average 6 to 7% larger than all-electron PySCF's, by up to 0.6 eV, and some metals' were off by as large a share or more. A small shift whose initial- and final-state parts nearly cancel can be off by a larger one. A member with unlike atoms of an element gives the sort that its note names. Unless the quantity names an element, that atom can be of another element from one member to the next, as the one that binds comes first. Outside metals each face has its own zero, its vacuum level, so a change of binding energy between faces includes that of their potentials, and spectra wouldn't show it as it stands. Members can differ in their site and coverage, and their own records have the known errors."], "members": [{"member": "bare Al(111)", "note": "2p3/2 of Cl in Cl2MoO, bonded to Mo, and to Al of the surface; its own record has a doubt; its sort is unchecked against measurements", "r²SCAN": 198.85, "RPBE": 198.83, "PBEsol": 198.86}, {"member": "bare Co(0001)", "note": "2p3/2 of Cl in Cl2MoO, bonded to Mo, and to Co of the surface; its own record has a doubt; its sort is unchecked against measurements", "r²SCAN": 198.72, "RPBE": 198.78, "PBEsol": 198.8}, {"member": "bare Cu(111)", "note": "2p3/2 of Cl in Cl2MoO, bonded to Mo, and to Cu of the surface; its own record has a doubt; its sort is unchecked against measurements", "r²SCAN": 198.77, "RPBE": 198.82, "PBEsol": 198.84}, {"member": "bare Ir(111)", "note": "2p3/2 of Cl in Cl2MoO, bonded to Mo, and to Ir of the surface; its sort is unchecked against measurements", "r²SCAN": 198.64, "RPBE": 198.68, "PBEsol": 198.71}, {"member": "bare Pt(111)", "note": "2p3/2 of Cl in Cl2MoO, bonded to Mo; its own record has a doubt; its sort is unchecked against measurements", "r²SCAN": 197.89, "RPBE": 197.95, "PBEsol": 197.98}, {"member": "bare Ru(0001)", "note": "2p3/2 of Cl in Cl2MoO, bonded to Mo, and to Ru of the surface; its own record has a doubt; its sort is unchecked against measurements", "r²SCAN": 198.86, "RPBE": 198.89, "PBEsol": 198.92}, {"member": "bare W(110)", "note": "2p3/2 of Cl in Cl2MoO, bonded to Mo, and to 2 W of the surface; its sort is unchecked against measurements", "r²SCAN": 198.97, "RPBE": 199.0, "PBEsol": 199.03}], "agreement": {"margin": 0.1, "all methods": {"on_each_member's_sign": {"agree": 7, "disagree": 0}, "on_each_pair's_order": {"agree": 15, "disagree": 0, "too_close_to_tell": 6}}, "RPBE against r²SCAN": {"on_each_member's_sign": {"agree": 7, "disagree": 0}, "on_each_pair's_order": {"agree": 15, "disagree": 0, "too_close_to_tell": 6}, "mean_difference": 0.0357, "mean_absolute_difference_as_percent_of_the_mean_size": 0.0, "mean_absolute_difference_in_changes_between_members_as_percent_of_their_mean_size": 8.4}, "PBEsol against r²SCAN": {"on_each_member's_sign": {"agree": 7, "disagree": 0}, "on_each_pair's_order": {"agree": 15, "disagree": 0, "too_close_to_tell": 6}, "mean_difference": 0.0629, "mean_absolute_difference_as_percent_of_the_mean_size": 0.0, "mean_absolute_difference_in_changes_between_members_as_percent_of_their_mean_size": 7.6}}}, {"quantity": "O 1s binding energy from the Fermi level, in eV", "methods_and_checks": ["Plane-wave PAW DFT in VASP 6.6.1, as the difference of total energies with and without a core hole, corrected on a surface for the hole's periodic images. Each functional takes the same structure, which r²SCAN+rVV10 in our DFT code relaxed, mostly from a learned potential's proposal. Each element's binding energies are tied to one measured line, so the functionals' agreement on their size shows little, and it's their changes between members that test them. The runs have a frozen core, and on our test molecules r²SCAN's 2p shifts of Al, Si, P and S were on average 6 to 7% larger than all-electron PySCF's, by up to 0.6 eV, and some metals' were off by as large a share or more. A small shift whose initial- and final-state parts nearly cancel can be off by a larger one. A member with unlike atoms of an element gives the sort that its note names. Unless the quantity names an element, that atom can be of another element from one member to the next, as the one that binds comes first. Outside metals each face has its own zero, its vacuum level, so a change of binding energy between faces includes that of their potentials, and spectra wouldn't show it as it stands. Members can differ in their site and coverage, and their own records have the known errors."], "members": [{"member": "bare Al(111)", "note": "1s of O, bonded to 3 Al of the surface; its own record has a doubt; its sort is unchecked against measurements", "r²SCAN": 531.03, "RPBE": 530.95, "PBEsol": 531.16}, {"member": "bare Co(0001)", "note": "1s of O, bonded to 3 Co of the surface; its own record has a doubt; its sort is unchecked against measurements", "r²SCAN": 529.19, "RPBE": 529.48, "PBEsol": 529.72}, {"member": "bare Cu(111)", "note": "1s of O, bonded to 3 Cu of the surface; its own record has a doubt; its sort is unchecked against measurements", "r²SCAN": 528.71, "RPBE": 528.84, "PBEsol": 529.06}, {"member": "bare Ir(111)", "note": "1s of O, bonded to 3 Ir of the surface; its sort is unchecked against measurements", "r²SCAN": 530.1, "RPBE": 530.25, "PBEsol": 530.47}, {"member": "bare Pt(111)", "note": "1s of O, bonded to 3 Pt of the surface; its own record has a doubt; its sort is unchecked against measurements", "r²SCAN": 529.88, "RPBE": 530.04, "PBEsol": 530.26}, {"member": "bare Ru(0001)", "note": "1s of O, bonded to 3 Ru of the surface; its own record has a doubt; its sort is unchecked against measurements", "r²SCAN": 530.36, "RPBE": 530.46, "PBEsol": 530.68}, {"member": "bare W(110)", "note": "1s of O, bonded to 3 W of the surface; its sort is unchecked against measurements", "r²SCAN": 530.48, "RPBE": 530.56, "PBEsol": 530.75}], "agreement": {"margin": 0.1, "all methods": {"on_each_member's_sign": {"agree": 7, "disagree": 0}, "on_each_pair's_order": {"agree": 20, "disagree": 0, "too_close_to_tell": 1}}, "RPBE against r²SCAN": {"on_each_member's_sign": {"agree": 7, "disagree": 0}, "on_each_pair's_order": {"agree": 20, "disagree": 0, "too_close_to_tell": 1}, "mean_difference": 0.119, "mean_absolute_difference_as_percent_of_the_mean_size": 0.0, "mean_absolute_difference_in_changes_between_members_as_percent_of_their_mean_size": 13.2}, "PBEsol against r²SCAN": {"on_each_member's_sign": {"agree": 7, "disagree": 0}, "on_each_pair's_order": {"agree": 20, "disagree": 0, "too_close_to_tell": 1}, "mean_difference": 0.336, "mean_absolute_difference_as_percent_of_the_mean_size": 0.1, "mean_absolute_difference_in_changes_between_members_as_percent_of_their_mean_size": 14.7}}}, {"quantity": "shift from the substrate's own line, of a surface atom that the species has changed, in eV", "methods_and_checks": ["Plane-wave PAW DFT in VASP 6.6.1, as the difference of total energies with and without a core hole, corrected on a surface for the hole's periodic images. Each functional takes the same structure, which r²SCAN+rVV10 in our DFT code relaxed, mostly from a learned potential's proposal. Each element's binding energies are tied to one measured line, so the functionals' agreement on their size shows little, and it's their changes between members that test them. The runs have a frozen core, and on our test molecules r²SCAN's 2p shifts of Al, Si, P and S were on average 6 to 7% larger than all-electron PySCF's, by up to 0.6 eV, and some metals' were off by as large a share or more. A small shift whose initial- and final-state parts nearly cancel can be off by a larger one. A member with unlike atoms of an element gives the sort that its note names. Unless the quantity names an element, that atom can be of another element from one member to the next, as the one that binds comes first. Outside metals each face has its own zero, its vacuum level, so a change of binding energy between faces includes that of their potentials, and spectra wouldn't show it as it stands. Members can differ in their site and coverage, and their own records have the known errors."], "members": [{"member": "bare Al(111)", "note": "2p3/2 of surface Al bonded to 3 Al, and to 2 O of the species; its own record has a doubt; its sort is unchecked against measurements", "r²SCAN": 0.9, "RPBE": 0.89, "PBEsol": 0.86}, {"member": "bare Co(0001)", "note": "2p3/2 of surface Co bonded to 9 Co, and to O of the species; its own record has a doubt; its sort is unchecked against measurements", "r²SCAN": 0.07, "RPBE": 0.03, "PBEsol": 0.02}, {"member": "bare Cu(111)", "note": "2p3/2 of surface Cu bonded to 9 Cu, and to O of the species; its own record has a doubt; its sort is unchecked against measurements", "r²SCAN": -0.42, "RPBE": -0.41, "PBEsol": -0.4}, {"member": "bare Ir(111)", "note": "4f7/2 of surface Ir bonded to 9 Ir, and to O of the species; its sort is unchecked against measurements", "r²SCAN": -0.23, "RPBE": -0.23, "PBEsol": -0.21}, {"member": "bare Pt(111)", "note": "4f7/2 of surface Pt bonded to 9 Pt, and to O of the species; its own record has a doubt; its sort is unchecked against measurements", "r²SCAN": 0.23, "RPBE": 0.18, "PBEsol": 0.17}, {"member": "bare Ru(0001)", "note": "3d5/2 of surface Ru bonded to 9 Ru, and to O of the species; its own record has a doubt; its sort is unchecked against measurements", "r²SCAN": -0.09, "RPBE": -0.1, "PBEsol": -0.08}, {"member": "bare W(110)", "note": "4f7/2 of surface W bonded to 10 W, and to O of the species; its sort is unchecked against measurements", "r²SCAN": 0.05, "RPBE": 0.03, "PBEsol": 0.04}], "agreement": {"margin": 0.1, "all methods": {"on_each_member's_sign": {"agree": 4, "disagree": 0, "too_close_to_tell": 3}, "on_each_pair's_order": {"agree": 19, "disagree": 0, "too_close_to_tell": 2}}, "RPBE against r²SCAN": {"on_each_member's_sign": {"agree": 4, "disagree": 0, "too_close_to_tell": 3}, "on_each_pair's_order": {"agree": 20, "disagree": 0, "too_close_to_tell": 1}, "mean_difference": -0.0171, "mean_absolute_difference_as_percent_of_the_mean_size": 7.0, "mean_absolute_difference_in_changes_between_members_as_percent_of_their_mean_size": 5.4}, "PBEsol against r²SCAN": {"on_each_member's_sign": {"agree": 4, "disagree": 0, "too_close_to_tell": 3}, "on_each_pair's_order": {"agree": 19, "disagree": 0, "too_close_to_tell": 2}, "mean_difference": -0.0157, "mean_absolute_difference_as_percent_of_the_mean_size": 10.6, "mean_absolute_difference_in_changes_between_members_as_percent_of_their_mean_size": 8.5}}}]}